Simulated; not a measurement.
{"formula": "K2Zr(BO3)2", "space_group": "R-3m", "property": "phonon spectrum", "method": {"name": "harmonic phonons by finite displacements in r²SCAN", "program": "The DFT code for the forces and phonopy 4.13 for the interpolation, with our own scripts for the force constants and sums", "known_error": "In our tests of r²SCAN on insulators without moments, the highest optical frequency at Γ, without any longitudinal shift, was typically 1.3% from the measured one (91 crystals) and the entropy at 298 K 1.2% (62), with nine in ten within about 6 and 4%, but one soft polar mode was 30% too low."}, "notes": ["The force constants are from frozen waves at 4 distinct wavevectors, on a superlattice that is at least 10 Å across.", "The LO–TO splitting is from Born charges and ε∞ found by perturbation theory with r²SCAN.", "The optical frequencies at Γ are without the shift of the longitudinal modes.", "The sums over the modes are given whether or not the crystal survives to each temperature, and leave out anharmonicity and thermal expansion.", "An instability between the calculated wavevectors could be missed, as could a weak one to a uniform strain.", "The Debye temperature is that of a Debye spectrum with the same mean frequency, and can lie far from the usual one, which rests on the sound waves.", "The dispersion's lines are in the reciprocal axes of the conventional cell, and run from Γ up to the wave that doubles the primitive cell. A point with * is interpolated, which is least sure for the lowest branches, and can make a real mode imaginary. At ζ = 0 the longitudinal modes have their shift for that direction.", "Wavevectors q are in the reciprocal axes of the conventional cell.", "The remaining notes are on the crystal's structure and ground state.", "The gap in r²SCAN is typically 20 to 30% too narrow, by our tests."], "values": {"has_imaginary_modes": false, "highest_frequency_cm-1": 1397, "optical_frequencies_at_gamma_cm-1": [79, 79, 129, 140, 142, 156, 156, 173, 173, 210, 236, 236, 316, 316, 340, 346, 349, 349, 605, 605, 611, 611, 716, 754, 990, 1025, 1213, 1213, 1217, 1217], "highest_longitudinal_frequency_at_gamma_cm-1": 1396, "frequencies_at_zone_boundary_cm-1": {"q = (0, 0, 3/2)": [53, 53, 74, 74, 101, 130, 145, 149, 158, 158, 174, 174, 208, 229, 229, 311, 311, 344, 357, 357, 415, 597, 597, 617, 617, 744, 759, 1004, 1024, 1206, 1206, 1222, 1222], "q = (1/2, 0, 1/2)": [61, 110, 114, 118, 123, 124, 154, 162, 164, 182, 195, 219, 234, 253, 272, 282, 308, 321, 334, 359, 410, 601, 607, 614, 648, 720, 748, 991, 998, 1209, 1210, 1223, 1395], "q = (0, 1/2, 1)": [92, 107, 114, 119, 125, 131, 143, 147, 172, 190, 196, 243, 254, 256, 264, 269, 303, 306, 342, 345, 414, 600, 609, 622, 639, 724, 749, 984, 999, 1204, 1216, 1243, 1361]}, "dispersion_cm-1": {"(ζ, 0, 0)": {"ζ = 0": [0, 0, 0, 79, 79, 129, 140, 142, 156, 159, 173, 173, 210, 236, 240, 316, 340, 346, 349, 349, 451, 605, 611, 611, 613, 716, 754, 990, 1025, 1213, 1217, 1217, 1396], "ζ = 3/4*": [78, 89, 101, 114, 121, 133, 134, 156, 169, 172, 178, 179, 228, 237, 250, 297, 310, 341, 348, 361, 416, 599, 607, 613, 630, 729, 750, 993, 1002, 1208, 1215, 1227, 1331], "ζ = 3/2": [92, 107, 114, 119, 125, 131, 143, 147, 172, 190, 196, 243, 254, 256, 264, 269, 303, 306, 342, 345, 414, 600, 609, 622, 639, 724, 749, 984, 999, 1204, 1216, 1243, 1361]}, "(ζ, ζ, 0)": {"ζ = 0": [0, 0, 0, 79, 79, 129, 140, 142, 156, 159, 173, 173, 210, 236, 240, 316, 340, 346, 349, 349, 451, 605, 611, 611, 613, 716, 754, 990, 1025, 1213, 1217, 1217, 1396], "ζ = 1/3*": [81, 110, 111, 121, 148, 156, 158, 172, 182, 190, 202, 206, 242, 247, 252, 288, 301, 320, 342, 344, 403, 601, 615, 616, 640, 722, 748, 984, 993, 1212, 1234, 1235, 1360], "ζ = 1/2": [92, 107, 114, 119, 125, 131, 143, 147, 172, 190, 196, 243, 254, 256, 264, 269, 303, 306, 342, 345, 414, 600, 609, 622, 639, 724, 749, 984, 999, 1204, 1216, 1243, 1361]}, "(0, 0, ζ)": {"ζ = 0": [0, 0, 0, 79, 79, 129, 142, 156, 156, 173, 173, 185, 210, 236, 236, 316, 316, 346, 349, 349, 413, 605, 605, 611, 611, 751, 754, 1002, 1025, 1213, 1213, 1217, 1217], "ζ = 3/4*": [30, 30, 64, 80, 80, 129, 144, 156, 156, 172, 174, 174, 209, 233, 233, 314, 314, 345, 353, 353, 414, 600, 600, 615, 615, 746, 757, 1003, 1025, 1209, 1209, 1220, 1220], "ζ = 3/2": [53, 53, 74, 74, 101, 130, 145, 149, 158, 158, 174, 174, 208, 229, 229, 311, 311, 344, 357, 357, 415, 597, 597, 617, 617, 744, 759, 1004, 1024, 1206, 1206, 1222, 1222]}}, "density_of_states": {"bin_width_cm-1": 100, "percent_of_modes": [5, 30, 13, 13, 3, 1, 11, 6, 0, 5, 1, 0, 9, 3]}, "mean_frequency_cm-1": 467, "mean_frequency_by_element_cm-1": {"K": 142, "Zr": 230, "B": 893, "O": 472}, "debye_temperature_of_the_mean_frequency_K": 895, "widest_gap_cm-1": 224, "branch_groups": [{"branches": 21, "range_cm-1": [0, 451], "kinetic_energy_percent": {"O": 53, "K": 29, "Zr": 14}}, {"branches": 4, "range_cm-1": [597, 648], "kinetic_energy_percent": {"O": 85, "B": 13}}, {"branches": 2, "range_cm-1": [716, 759], "kinetic_energy_percent": {"B": 78, "O": 22}}, {"branches": 2, "range_cm-1": [983, 1025], "kinetic_energy_percent": {"O": 99}}, {"branches": 4, "range_cm-1": [1203, 1397], "kinetic_energy_percent": {"B": 73, "O": 27}}], "zero_point_energy_meV_per_atom": 86.8, "vibrational_free_energy_meV_per_atom": {"50 K": 87, "100 K": 85, "200 K": 76, "298 K": 59, "600 K": -23, "1000 K": -184}, "vibrational_entropy_J_per_K_mol_atoms": {"50 K": 1.3, "100 K": 5.1, "200 K": 12.8, "298 K": 19.0, "600 K": 32.6, "1000 K": 44.2}, "isochoric_heat_capacity_J_per_K_mol_atoms": {"50 K": 3.1, "100 K": 8.3, "200 K": 13.9, "298 K": 17.0, "600 K": 21.6, "1000 K": 23.5}, "isochoric_specific_heat_at_298_K_J_per_g_K": 0.652, "mean_on_site_force_constant_N_per_m": {"K": 51, "Zr": 388, "B": 604, "O": 313}, "rms_displacement_along_one_axis_at_298_K_Å": {"K": 0.112, "Zr": 0.074, "B": 0.081, "O": 0.105}, "rms_displacement_along_one_axis_at_0_K_Å": {"K": 0.057, "Zr": 0.034, "B": 0.053, "O": 0.061}, "rms_displacement_by_axis_at_298_K_Å": {"K": {"c": 0.129, "perpendicular to c": 0.102}, "Zr": {"c": 0.095, "perpendicular to c": 0.06}, "B": {"c": 0.092, "perpendicular to c": 0.075}, "O": {"c": 0.131, "perpendicular to c": 0.088}}}, "structure": {"cell": {"a": 5.297, "c": 17.456}, "sites": [["K", "6c", 0, 0, 0.21], ["Zr", "3a", 0, 0, 0], ["B", "6c", 0, 0, 0.404], ["O", "18h", 0.15, 0.85, 0.5955]], "relaxed_in": "r²SCAN", "starting_structure": "a measured one from the Crystallography Open Database"}, "ground_state": {"method": "r²SCAN", "program": "dft", "energy_above_hull_meV_per_atom": 0, "magnetic_order": "none"}, "notes_on_the_results": {"notes": ["The zone's boundary is listed only where a wave doubles the cell. The softest mode there has 41% of its kinetic energy on Zr, 36% on O and 14% on K, and moves the atoms mostly perpendicular to c."]}, "run_times": {"this_property": ["r²SCAN single point, 13 runs (11 atoms, 128 k-points): 10 to 18 s each on 4 vCPUs (AMD EPYC), summing to 3.5 min.", "r²SCAN single point, 27 runs (22 atoms, 64 k-points): 8 to 12 s each on 16 vCPUs (AMD EPYC), summing to 4.6 min.", "r²SCAN DFPT permittivity and Born charges with their ground state (11 atoms, 108 k-points, further k-points of its own for the field's response): 9 s on 16 vCPUs (AMD EPYC).", "phonopy, phonon spectrum and thermal properties from given force constants (11 atoms): 10 s on 4 vCPUs (Intel Xeon).", "phonopy, phonon density of states from given force constants (11 atoms): 5 s on 4 vCPUs (Intel Xeon).", "phonopy, phonon dispersion from given force constants (11 atoms): 1 s on 4 vCPUs (Intel Xeon).", "Together these used 91 vCPU-minutes."]}}